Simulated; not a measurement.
{"formula": "La2Rh3Ir", "space_group": "R-3m", "property": "plasma frequency and Fermi velocity", "method": {"name": "r²SCAN", "program": "The DFT code and BoltzTraP2 26.3.1", "known_error": "In our tests on 28 metals, its plasma frequencies missed the measured ones by 13% in the median and were mostly too high, most of all in the magnets Fe and FeSn, at 1.7 and 2.6 times the measured."}, "notes": ["BoltzTraP2 interpolated the bands from 489 irreducible k-points. The sums over the Fermi surface are at 300 K, without spin–orbit coupling. The plasma frequency is Drude's, unscreened. All electrons are taken to have one mean free path λ, which isn't calculated. Correlations that make electrons heavier are left out."], "structure": {"cell": {"a": 5.419, "c": 13.277}, "sites": [["La", "6c", 0, 0, 0.3748], ["Rh", "9d", 0.5, 0, 0.5], ["Ir", "3a", 0, 0, 0]], "relaxed_in": "r²SCAN", "starting_structure": "a calculated one from the Alexandria database"}, "values": {"plasma_frequency_eV": 3.45, "rms_fermi_velocity_1e5_m_per_s": 4.63, "resistivity_times_mean_free_path_1e-16_ohm_m2": 19.7, "lowest_plasma_frequency_eV": 3.41, "highest_plasma_frequency_eV": 3.53, "resistivity_times_mean_free_path_along_best_axis_1e-16_ohm_m2": 19.0, "resistivity_times_mean_free_path_along_worst_axis_1e-16_ohm_m2": 20.0}, "ground_state": {"method": "r²SCAN", "program": "dft", "energy_above_hull_meV_per_atom": 0, "magnetic_order": "none"}, "notes_on_the_results": {"notes": ["The plasma frequency is 3.41 eV in the ab plane and 3.53 along c, with a root mean square of 3.45. On their own k-mesh, these sums have 0.40 states per eV and atom at the Fermi level.", "The resistivity times λ is 20.0 × 10⁻¹⁶ Ω m² in the ab plane and 19.0 along c, with a harmonic mean of 19.7."]}, "run_times": {"this_property": ["r²SCAN single point with band energies, 2 runs (6 atoms, 432 k-points): 14 s (bands at 85 k-points) and 16 s (bands at 189 k-points) on 4 vCPUs (AMD EPYC).", "r²SCAN single point with band energies, 3 runs (6 atoms, 432 k-points): from 9 s (bands at 320 k-points) to 14 s (bands at 489 k-points) on 16 vCPUs (AMD EPYC), summing to 36 s.", "BoltzTraP2, band interpolation and Boltzmann transport, 3 runs (6 atoms, 5 bands): from 4 s (85 irreducible k-points) to 5 s (489 irreducible k-points) on 4 vCPUs (AMD EPYC), summing to 13 s.", "Together these used 12 vCPU-minutes."]}}